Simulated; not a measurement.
{"formula": "Mn5Fe5C4", "space_group": "P1", "property": "relaxed structure and formation energy", "method": {"name": "r²SCAN", "program": "dft", "known_error": "On magnetic metals in our tests, it missed measured formation enthalpies by 0.08 eV per atom and volumes by 2% on average. Its competing phases and elements may have used any of our builds. Put on one zero, their energies agreed within 0.13 meV per atom in nine of ten, but about one magnetic run in fifty ended in another state."}, "notes": ["A learned potential took the relaxation's first steps, and DFT finished it. No distortion of lower symmetry was looked for, except any that an order of spins or orbitals brings, so the crystal may be unstable against one.", "The hull is built from a list of measured and predicted phases of these elements, in the same method. Most of those were relaxed by a learned potential and then loosely by DFT, which in a few left the potential's cell as it was.", "In our tests the cohesive energies of 22 transition metals missed by 0.4 eV per atom on average, and a compound carries its elements' errors in proportion.", "The states at the Fermi level are averaged over about 0.1 eV.", "A label such as Mn1 counts that element's sites, in the structure's order.", "Our list of phases has no other structure of this formula, so none was compared.", "The relaxed crystal is itself among the listed phases, one from the Materials Project.", "r²SCAN puts the magnetic metals Cr, Fe and Co too low in energy beside many of their compounds, so one that has been made can seem unstable, most of all where that element is among its competing phases. In our tests, the formation energies of CoSb, Co₂P, Zr₂Co, HfCo₂, FeGe, FeSi and Cr₃Si lay about 0.1 to 0.2 eV per atom above measured ones, but those of Pt's alloys with Cr or Fe (CrPt₃, FePt, FePt₃ and Fe₃Pt) lay about as far below.", "r²SCAN can give a metal moments that are too large, or that the real one lacks, and can choose the wrong order."], "values": {"formation_energy_eV_per_atom": 0.08, "energy_above_hull_meV_per_atom": 122, "cohesive_energy_eV_per_atom": 4.91, "band_gap_eV": 0.0, "states_at_fermi_level_per_eV_per_atom": 0.43, "unenhanced_sommerfeld_coefficient_mJ_per_K2_per_mol_of_atoms": 1.01, "density_g_per_cm3": 7.3, "volume_Å3_per_atom": 9.78, "magnetic_order": "ferromagnetic", "kind_of_order_is_decided_in_this_method": true, "net_moment_μB_per_formula_unit": 24.52, "dimensions_of_bonding": 3, "is_polar": true, "nearest_neighbours_Å": {"Fe–C": 1.98, "Mn–C": 2.0}, "neighbours": {"Mn1 and Mn4": "3 C at 2.06 to 2.18 Å, 4 Mn at 2.43 to 2.73 Å and 7 Fe at 2.58 to 2.98 Å", "Mn2": "4 C (1 at 2.00, 1 at 2.03 and 2 at 2.09 Å), 7 Fe at 2.43 to 2.79 Å and 3 Mn (1 at 2.46 and 2 at 2.60 Å)", "Mn3": "4 C at 2.02 to 2.08 Å, 4 Mn (1 at 2.43, 1 at 2.44 and 2 at 2.60 Å) and 6 Fe at 2.61 to 2.81 Å", "Mn5": "3 C (1 at 2.10, 1 at 2.11 and 1 at 2.24 Å), 5 Mn at 2.44 to 2.73 Å and 5 Fe at 2.53 to 2.76 Å", "Fe1 and Fe4": "3 C (2 at 1.98 to 2.05 and 1 at 2.38 to 2.40 Å, the nearest two 146° apart), 5 Fe at 2.44 to 2.79 Å and 6 Mn at 2.59 to 2.77 Å", "Fe2 and Fe3": "2 C at 1.98 to 2.03 Å (145 to 147° apart), 5 Fe at 2.47 to 2.68 Å and 7 Mn at 2.53 to 2.98 Å [1 more C at 2.66 to 2.69 Å]", "Fe5": "3 C (1 at 2.10, 1 at 2.13 and 1 at 2.26 Å), 6 Mn at 2.43 to 2.71 Å and 4 Fe at 2.47 to 2.79 Å", "C1": "2 Fe at 1.98 and 2.04 Å and 5 Mn at 2.02 to 2.18 Å", "C2": "3 Fe (1 at 1.98, 1 at 2.05 and 1 at 2.10 Å) and 4 Mn (1 at 2.00, 2 at 2.06 and 1 at 2.18 Å)", "C3": "4 Fe at 1.98 to 2.38 Å and 4 Mn (1 at 2.03, 2 at 2.09 and 1 at 2.10 Å)", "C4": "4 Fe (3 at 1.98 to 2.13 and 1 at 2.40 Å) and 4 Mn at 2.03 to 2.24 Å"}, "lowest_mixture_of_other_formulas": [{"formula": "Mn2C", "space_group": "Pnnm", "share_of_atoms": 0.536, "formation_energy_eV_per_atom": -0.077, "structure_is_by_analogy": true}, {"formula": "Fe", "share_of_atoms": 0.357}, {"formula": "C", "share_of_atoms": 0.107}], "energy_above_that_mixture_meV_per_atom": 122}, "structure": {"cell": {"a": 4.835, "b": 5.046, "c": 6.081, "alpha": 97.47, "beta": 111.18, "gamma": 90.22}, "sites": [["Mn", "1a", 0, 0, 0], ["Mn", "1a", 0.046, 0.539, 0.4202], ["Mn", "1a", 0.1816, 0.0407, 0.4314], ["Mn", "1a", 0.2321, 0.5813, 0.857], ["Mn", "1a", 0.4375, 0.0876, 0.8629], ["Fe", "1a", 0.452, 0.3804, 0.2534], ["Fe", "1a", 0.5874, 0.871, 0.2396], ["Fe", "1a", 0.6466, 0.7062, 0.6227], ["Fe", "1a", 0.7793, 0.2011, 0.605], ["Fe", "1a", 0.7935, 0.497, -0.0089], ["C", "1a", 0.032, 0.8749, 0.6544], ["C", "1a", 0.1983, 0.7078, 0.2024], ["C", "1a", 0.4252, 0.3715, 0.6355], ["C", "1a", 0.8025, 0.2057, 0.2172]], "relaxed_in": "r²SCAN", "before_relaxation": {"source": "a calculated one from the Materials Project", "space_group": "P1", "cell": {"a": 4.482, "b": 4.999, "c": 6.236, "alpha": 97.11, "beta": 111.01, "gamma": 90.1}, "sites": [["Mn", "1a", 0, 0, 0], ["Mn", "1a", 0.0608, 0.5599, 0.4328], ["Mn", "1a", 0.1954, 0.0597, 0.4328], ["Mn", "1a", 0.2609, 0.6177, 0.8627], ["Mn", "1a", 0.4314, 0.1154, 0.8639], ["Fe", "1a", 0.4418, 0.3897, 0.2298], ["Fe", "1a", 0.6119, 0.8888, 0.2319], ["Fe", "1a", 0.6402, 0.7284, 0.6314], ["Fe", "1a", 0.8104, 0.2279, 0.6294], ["Fe", "1a", 0.8297, 0.4999, 0.0029], ["C", "1a", 0.0528, 0.8852, 0.655], ["C", "1a", 0.2009, 0.7311, 0.209], ["C", "1a", 0.4225, 0.3857, 0.654], ["C", "1a", 0.8299, 0.2308, 0.2076]]}}, "notes_on_the_results": {"notes": ["Through its 3 to 4 C, each Mn shares edges with 1 to 4 Mn and 0 to 2 Fe, and corners with 5 to 8 Mn (Mn–C–Mn 74 to 143°) and 8 to 11 Fe. Through its 2 to 3 C, each Fe shares edges with 0 to 2 Mn and 0 to 1 Fe, and corners with 8 to 11 Mn and 4 to 8 Fe (Fe–C–Fe 67 to 151°).", "The formation energy is relative to antiferromagnetic δ-Mn (lower in r²SCAN than its usual form), ferromagnetic bcc Fe and graphite."]}, "run_times": {"relaxation_and_ground_state": ["The learned potential PET-OMat, first guess at the structure, which DFT may not use (14 atoms): 7 s on 4 vCPUs (Intel Xeon).", "r²SCAN single point, 33 runs (spin-polarised): from 43 s (14 atoms, 300 k-points, light settings) to 7.5 min (28 atoms, 168 k-points, light settings) on 4 vCPUs, summing to 93 min.", "r²SCAN single point, 25 runs: from 11 s (14 atoms, 336 k-points, light settings) to 66 s (14 atoms, 672 k-points, spin-polarised) on 16 vCPUs, summing to 13 min.", "r²SCAN single point, 9 runs (spin-polarised): from 4 s (14 atoms, 384 k-points, light settings) to 6 s (14 atoms, 672 k-points) on one H100 GPU, summing to 41 s.", "r²SCAN relaxation, 6 runs (14 atoms, spin-polarised): from 4 s (288 k-points, 2 steps) to 9 s (288 k-points, 10 steps) on one H100 GPU, summing to 41 s.", "r²SCAN relaxation, 2 runs (14 atoms, spin-polarised): 31 s (280 k-points, 2 steps) and 79 s (288 k-points, 11 steps) on 16 vCPUs (AMD EPYC).", "r²SCAN single point, with its SCF unconverged, 3 runs (14 atoms, spin-polarised, light settings): from 4.9 min (336 k-points) to 12 min (384 k-points) on 16 vCPUs, summing to 27 min.", "r²SCAN single point, 2 runs (14 atoms, spin-polarised, light settings): 3.2 min (336 k-points) and 4.3 min (384 k-points) on 32 vCPUs (Intel Xeon).", "r²SCAN single point (14 atoms, 336 k-points, spin-polarised, light settings): 2.5 min on one H100 GPU.", "r²SCAN single point (14 atoms, 72 k-points, spin-polarised): 29 s on 4 vCPUs (AMD EPYC).", "r²SCAN relaxation, 2 runs (14 atoms, 288 k-points, spin-polarised): 32 s (2 steps) and 82 s (10 steps) on 16 vCPUs (AMD EPYC).", "r²SCAN single point with band energies (14 atoms, 672 k-points, bands at 299 k-points, spin-polarised): 7 s on one H100 GPU.", "r²SCAN single point with band energies, 2 runs (14 atoms, 672 k-points, spin-polarised): 73 s (bands at 299 k-points) and 2.5 min (bands at 298 k-points) on 16 vCPUs (AMD EPYC).", "Together these used 23 vCPU-hours and 4.0 min of an H100."]}}